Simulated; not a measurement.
{"formula": "C16H10N4", "space_group": "P-1", "property": "spin–orbit splittings at the band edges", "method": {"name": "r²SCAN with spin–orbit coupling", "program": "dft", "known_error": "In our tests on 11 semiconductors with no atom heavier than tellurium, r²SCAN's split-off energies were typically 5% under the measured ones (in Carrier and Wei, arXiv:cond-mat/0403409), while its gaps are usually too narrow, and its spin splittings have had only one test against measurement (Sakano et al., arXiv:1205.3005)."}, "notes": ["The bands, and so the gap, were made self-consistent with spin–orbit coupling, with no atom moved.", "The crystal has an inversion, which with time reversal keeps every level twofold, so no band's spins are split.", "Coordinates of k are in the reciprocal axes of the conventional cell."], "caution": "The crystal's structure or ground state is in some doubt; see the notes after the results.", "values": {"r²SCAN_gap_without_the_coupling_eV": 1.94, "r²SCAN_gap_with_the_coupling_eV": 1.94, "valence_top_at": "zone-boundary point k = (0, 0.5, 0)", "conduction_bottom_at": "zone-boundary point k = (0, 0.5, 0)", "valence_spin_splitting_meV": 0, "valence_spin_splitting_coefficient_α_eV_Å": 0, "conduction_spin_splitting_meV": 0, "conduction_spin_splitting_coefficient_α_eV_Å": 0}, "structure": {"cell": {"a": 3.793, "b": 8.28, "c": 9.179, "alpha": 99.14, "beta": 89.8, "gamma": 103.14}, "sites": [["C", "2i", 0.012, 0.0182, 0.1516], ["C", "2i", 0.2181, 0.1255, 0.935], ["C", "2i", 0.2322, 0.1446, 0.0887], ["C", "2i", 0.271, 0.1401, 0.6885], ["C", "2i", 0.2487, 0.5618, 0.2908], ["C", "2i", 0.399, 0.2269, 0.8318], ["C", "2i", 0.3543, 0.6199, 0.1595], ["C", "2i", 0.3897, 0.6584, 0.425], ["H", "2i", 0.1262, 0.082, 0.3884], ["H", "2i", 0.0567, 0.4427, 0.2895], ["H", "2i", 0.2486, 0.5467, 0.0538], ["H", "2i", 0.308, 0.6142, 0.5278], ["H", "2i", 0.4103, 0.2519, 0.1551], ["N", "2i", 0.0291, 0.9939, 0.7001], ["N", "2i", 0.371, 0.1935, 0.562]], "relaxed_in": "r²SCAN+rVV10", "starting_structure": "a measured one from the Crystallography Open Database"}, "ground_state": {"method": "r²SCAN+rVV10", "program": "dft", "energy_above_hull_meV_per_atom": 167, "magnetic_order": "none"}, "notes_on_the_results": {"notes": ["Without the coupling, neither edge is a threefold level that lies clear of the other bands, so no split-off energy is given.", "The remaining notes are on the crystal's structure and ground state.", "Its volume ends 6% smaller and its cell's a ends 8% shorter than in the measured structure from which it began. The calculation leaves out thermal and zero-point expansion.", "In our tests on crystals of molecules, so narrow a gap in r²SCAN+rVV10 was typically 25 to 40% narrower than HSE06's, which may itself be too narrow."]}, "run_times": {"this_property": ["r²SCAN single point, 2 runs (30 atoms): 6 s (36 k-points) and 13 s (144 k-points) on 16 vCPUs (Intel Xeon).", "r²SCAN single point with band energies, 3 runs (30 atoms, 36 k-points): from 11 s (bands at 70 k-points) to 16 s (bands at 169 k-points) on 16 vCPUs (Intel Xeon), summing to 38 s.", "r²SCAN+SOC single point with band energies (30 atoms, 36 k-points, with a search for the band edges over many further k-points): 19 s on 16 vCPUs (Intel Xeon).", "Together these used 20 vCPU-minutes."]}}